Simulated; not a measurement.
{"formula": "VO(SeO3)·H2O", "space_group": "P-1", "property": "magnetic ordering temperature, exchange couplings and magnons", "method": {"name": "r²SCAN+U+rVV10 (U = 1 eV on V) fit to collinear orders' energies, with a classical Monte Carlo", "program": "The DFT code and UppASD 6.0.2", "known_error": "On oxides and fluorides with a U it was mostly too low, and came within a quarter of the measured ordering temperature for 7 of 9 in our first test but only 1 of 11 in a second, where it gave 0.1 to 2 times the measured one, and it was far too high for a ferromagnetic iodide."}, "notes": ["These values belong to the calculated collinear order, which may well not be the real one, and another order would have others.", "The couplings are from the energies of collinear orders, with the relaxed crystal held. 23 runs were made, in cells of up to 36 atoms. The k-meshes have 24 to 60 points.", "The magnons are from linear spin-wave theory without anisotropy.", "The Curie–Weiss temperature is much rougher than an ordering temperature, and can have the wrong sign where couplings compete.", "A coupling's neighbours are the number of such pairs that an atom of its first site has, on average.", "With the same couplings, quantum spins S would have mean-field and Curie–Weiss temperatures (S + 1)/S times as large as these classical ones.", "With a U the couplings and magnons may still be too strong. Classical spins order too low, which can hide that in the temperature.", "The remaining notes are on the crystal's structure and ground state.", "r²SCAN+U+rVV10 can choose the wrong magnetic order, or give one to a crystal that really has none.", "A U can give moments to a compound with one d electron that really has none, as it does the metal SrVO₃, and VO₂, whose ions really pair."], "caution": "Some of these results are doubtful; see the notes after them.", "values": {"neel_temperature_K": 4.2, "mean_field_temperature_K": 7.5, "curie_weiss_temperature_K": 0.14, "model_keeps_the_order": true, "magnon_bandwidth_meV": 5.3, "fastest_magnon_speed_km_per_s": 1.5, "slowest_magnon_speed_km_per_s": 0.31, "mean_spins_with_what_they_induce_μB": {"V": 1.0}, "chief_couplings": [{"pair": "V–V", "distance_Å": 3.16, "neighbours": 1, "spins": "opposed", "J_meV": -0.58}, {"pair": "V–V", "distance_Å": 4.62, "neighbours": 1, "spins": "parallel", "J_meV": 0.12}, {"pair": "V–V", "distance_Å": 4.72, "neighbours": 1, "spins": "parallel", "J_meV": 0.58}, {"pair": "V–V", "distance_Å": 5.3, "neighbours": 1, "spins": "opposed", "J_meV": -0.04}, {"pair": "V–V", "distance_Å": 5.61, "neighbours": 1, "spins": "parallel", "J_meV": 0.01}, {"pair": "V–V", "distance_Å": 5.65, "neighbours": 1, "spins": "opposed", "J_meV": -0.03}, {"pair": "V–V", "distance_Å": 5.81, "neighbours": 2, "spins": "opposed", "J_meV": 0.01}, {"pair": "V–V", "distance_Å": 5.94, "neighbours": 1, "spins": "parallel", "J_meV": 0.01}, {"pair": "V–V", "distance_Å": 6.06, "neighbours": 2, "spins": "parallel", "J_meV": 0.01}, {"pair": "V–V", "distance_Å": 6.29, "neighbours": 2, "spins": "opposed", "J_meV": -0.16}, {"pair": "V–V", "distance_Å": 6.29, "neighbours": 2, "spins": "parallel", "J_meV": 0.12}]}, "structure": {"cell": {"a": 5.815, "b": 6.062, "c": 6.291, "alpha": 93.61, "beta": 101.22, "gamma": 116.16}, "sites": [["V", "2i", 0.2272, 0.2091, 0.1891], ["H", "2i", 0.3122, 0.7974, 0.0496], ["H", "2i", 0.4777, 0.8893, 0.2938], ["Se", "2i", 0.1524, 0.3082, 0.6596], ["O", "2i", 0.1105, 0.4016, 0.2102], ["O", "2i", 0.1271, 0.1111, 0.8584], ["O", "2i", 0.3071, 0.192, 0.5129], ["O", "2i", 0.3611, 0.9201, 0.1787], ["O", "2i", 0.3977, 0.5776, 0.8066]], "relaxed_in": "r²SCAN+U+rVV10 (U = 1 eV on V)", "starting_structure": "a calculated one from the Materials Project"}, "ground_state": {"method": "r²SCAN+U+rVV10", "program": "dft", "energy_above_hull_meV_per_atom": 8, "magnetic_order": "antiferromagnetic", "kind_of_order_is_decided_in_this_method": false}, "notes_on_the_results": {"notes": ["Some of its fitted couplings may be false, so none of these values can be relied on.", "They are fitted to E = −Σ J e·e over pairs of unit vectors, so a positive J favours parallel spins. There are 12 couplings, out to 6.7 Å, which take in those of longer bonds. Of the couplings, 1 is too small to tell from none, and taken as none. The fit misses the energies by 0.00 meV per spin, where those energies span 1.4 meV per spin.", "All of one atom's couplings add up to: V +1.93 meV. In such a sum each counts as positive where it favours this order. In the model, parallel spins lie 0.95 meV per spin above this order, with the structure held.", "In the model this order is stable against every small turn, so no spiral, canting or other order lies lower.", "The fit has strong couplings of opposite signs at about 6.3 Å. They may stand in for a longer bond that it lacks, in which case its ordering temperature and magnons may be far off.", "The remaining notes are on the crystal's structure and ground state.", "The magnetic order is undecided, since the lowest states are too close to rank with confidence.", "The gap depends on the order: in r²SCAN+U+rVV10 and on the same k-points, another state, with a net moment of 1.0 μB per formula unit, has a gap that is 0.19 eV narrower."]}, "run_times": {"this_property": ["r²SCAN+U+rVV10 single point, 23 runs (spin-polarised): from 10 s (18 atoms, 60 k-points) to 24 s (36 atoms, 30 k-points) on 16 vCPUs (AMD EPYC), summing to 6.2 min.", "UppASD, classical Heisenberg Monte Carlo temperature scan with the model's ground state and spin waves (4 spins and 30 couplings per cell, supercells of some thousands of spins): 19 s on 16 vCPUs (AMD EPYC).", "Together these used 1.8 vCPU-hours."]}}